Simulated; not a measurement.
{"formula": "PbFe12O19", "space_group": "P6_3/mmc", "property": "the gap and the moments in a hybrid functional", "method": {"name": "a hybrid functional, starting from the crystal as relaxed in r²SCAN+U (U = 2.5 eV on Fe)", "program": "dft", "settings": {"hybrid": "r2SCANh"}, "run_in": "r²SCANh", "as_run": ["The DFT code calculated the crystal as relaxed in r²SCAN+U, with no atom moved and in its magnetic order, in r²SCANh, which has 10% exact exchange at every range, with the rest of exchange and correlation from r²SCAN."], "in_general": "Bands and any moments are made self-consistent in the hybrid from the ground state's magnetic order, with atoms held and without spin–orbit coupling. The less a crystal screens, the more exact exchange it needs. In our tests against 125 nonmagnetic solids' measured gaps, HSE06 was mostly nearer where PBE0 gave under 5 eV, which averaged 0.5 too wide. PBE0 was nearer above. Beyond 6.5 eV both fell short. The DFT code gives the levels and the moments, and our own scripts find the band edges among them.", "caveats": ["Spin–orbit coupling, which is left out, may narrow this gap. In our tests on 186 insulators with lead, pooled over methods from PBE and r²SCAN to hybrids and G₀W₀, it took 0.3 eV off the gap in the median, and up to 1.4."]}, "notes": ["The DFT code calculated the crystal as relaxed in r²SCAN+U, with no atom moved and in its magnetic order, in r²SCANh, which has 10% exact exchange at every range, with the rest of exchange and correlation from r²SCAN."], "values": {"band_gap_by_r²SCANh_in_eV": 2.3}, "structure": {"cell": {"a": 5.906, "c": 23.056}, "sites": [["Pb", "2c", "1/3", "2/3", 0.25], ["Fe", "2a", 0, 0, 0], ["Fe", "2b", 0, 0, 0.25], ["Fe", "4f", "1/3", "2/3", 0.5272], ["Fe", "4f", "1/3", "2/3", 0.6909], ["Fe", "12k", 0.1687, 0.3374, 0.1091], ["O", "4e", 0, 0, 0.152], ["O", "4f", "1/3", "2/3", 0.0552], ["O", "6h", 0.8178, 0.6356, 0.25], ["O", "12k", 0.1568, 0.3136, 0.5525], ["O", "12k", 0.4966, 0.9932, 0.1507]], "relaxed_in": "r²SCAN+U (U = 2.5 eV on Fe)", "starting_structure": "a calculated one from the Materials Project"}, "notes_on_the_results": {"notes": ["Band gap (r²SCANh): 2.30 eV, from the top of the valence bands at a point near k = (0.07, 0, 0) in the majority spin to the bottom of the conduction bands at Γ in the other. At their nearest, the two edges' k-points lie 0.08 Å⁻¹ apart. The least direct gap within one spin is 2.60 eV, at Γ. Spin–orbit coupling, which is left out, may narrow this gap. In our tests on 186 insulators with lead, pooled over methods from PBE and r²SCAN to hybrids and G₀W₀, it took 0.3 eV off the gap in the median, and up to 1.4. r²SCAN+U's own gap is 1.88 eV, and its least direct gap within one spin is 2.18 eV. Here k is in the reciprocal axes of the conventional cell.", "Moments in r²SCANh: Fe1 3.96 (3.96 before), Fe2 3.74 (3.75 before), Fe3 3.74 (3.75 before), Fe4 3.90 (3.90 before), Fe5 3.89 (3.89 before), O1 0.41 (0.38 before), O5 0.20 (0.18 before) μB, with a net moment of 20.00 μB per formula unit."]}, "run_times": {"this_calculation": ["r²SCANh single point with band energies (64 atoms, 9 k-points, bands at 1 k-point, spin-polarised): 85 s on 32 vCPUs (Intel Xeon).", "PBEsol+U single point (64 atoms, 9 k-points, spin-polarised): 39 s on 4 vCPUs (Intel Xeon).", "r²SCANh single point (64 atoms, 9 k-points, spin-polarised): 3.3 min on 32 vCPUs (AMD EPYC).", "Together these used 2.6 vCPU-hours."]}}